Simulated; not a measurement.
{"formula": "C4H4O3N2", "space_group": "P-1", "property": "effective masses", "method": {"name": "r²SCAN+rVV10 without spin–orbit coupling or phonons, as the bare bands' conductivity masses, averaged over each edge's carriers at 300 K", "program": "The DFT code and BoltzTraP2 26.3.1"}, "notes": ["A carrier's mass is the harmonic mean over directions.", "The distance to the next band is the least at one k-point, among the states within 0.1 eV of the edge.", "Coordinates of k are in the reciprocal axes of the conventional cell.", "The remaining notes are on the crystal's structure and ground state.", "In a crystal of molecules, the gap in r²SCAN+rVV10 was typically 35 to 45% narrower than by G₀W₀ in our tests."], "caution": "Some of these results are doubtful; see the notes after them.", "values": {"electron_mass_mₑ": 2.5, "electron_masses_by_direction_mₑ": {"at 7° from [01−1]": 1.3, "at 12° from [111]": 3.1, "at 12° from the normal to the bc plane": 11}, "electron_density_of_states_mass_mₑ": 3.5, "effective_density_of_conduction_states_at_300_K_per_cm3": 1.6e+20, "conduction_bottom_at": "zone-boundary point k = (0, 0.5, 0.5)", "distance_to_the_next_conduction_band_eV": 0.71, "hole_mass_mₑ": 5.8, "hole_masses_by_direction_mₑ": {"at 13° from b": 3.1, "at 27° from [10−1]": 9.2, "at 16° from [101]": 12}, "hole_density_of_states_mass_mₑ": 8.8, "effective_density_of_valence_states_at_300_K_per_cm3": 6.5e+20, "valence_top_at": "near k = (0.3, 0.41, −0.09)", "distance_to_the_next_valence_band_eV": 0.1}, "structure": {"cell": {"a": 4.482, "b": 7.031, "c": 7.173, "alpha": 88.12, "beta": 83.51, "gamma": 86.02}, "sites": [["C", "2i", 0.0495, 0.0615, 0.2032], ["C", "2i", 0.072, 0.4031, 0.2054], ["C", "2i", 0.182, 0.2199, 0.1319], ["C", "2i", 0.3181, 0.7567, 0.5954], ["H", "2i", 0.1265, 0.9191, 0.1596], ["H", "2i", 0.2738, 0.4688, 0.6146], ["H", "2i", 0.2953, 0.0468, 0.6146], ["H", "2i", 0.4946, 0.3345, 0.9662], ["O", "2i", 0.1898, 0.5541, 0.159], ["O", "2i", 0.4149, 0.2095, -0.0033], ["O", "2i", 0.4538, 0.2545, 0.5222], ["N", "2i", 0.1793, 0.5983, 0.6644], ["N", "2i", 0.1939, 0.9244, 0.663]], "relaxed_in": "r²SCAN+rVV10", "starting_structure": "a measured one from the Crystallography Open Database"}, "ground_state": {"method": "r²SCAN+rVV10", "program": "dft", "energy_above_hull_meV_per_atom": 127, "magnetic_order": "none"}, "notes_on_the_results": {"notes": ["The remaining notes are on the crystal's structure and ground state.", "Its volume ends 5% smaller than in the measured structure from which it began. The calculation leaves out thermal and zero-point expansion.", "Another structure of this formula, a measured one (COD 4505326) in space group P2_1/c, made of separate C₄H₄O₃N₂ molecules whose atoms are bonded differently, lies 24 meV per atom below the crystal."], "on_the_method": {"known_error": "We have no test on crystals of molecules or on bands as narrow as its holes', whose masses depend strongly on the functional, and whose real carriers often hop as small polarons."}}, "run_times": {"this_property": ["r²SCAN+rVV10 single point with band energies, 6 runs (26 atoms, 45 k-points): from 5 s (bands at 1 k-point) to 15 s (bands at 320 k-points) on 16 vCPUs (AMD EPYC), summing to 65 s.", "BoltzTraP2, band interpolation and Boltzmann transport (26 atoms, 4 bands, 513 irreducible k-points): 7 s on 4 vCPUs (Intel Xeon).", "Together these used 18 vCPU-minutes."]}}